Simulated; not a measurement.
{"fragment": "OH", "formula": "HO", "covered_by": "hfac*, 3 in the cell, or 1.7 a nm²", "abbreviations": {"hfac": "hexafluoroacetylacetonate, C5HO2F6"}, "face": "Rh(211)", "about": "Part of a network of reactions for the thermal atomic layer deposition of Rh on itself. The slab was cut from the crystal at rev-vdW-DF2's lattice (a = 3.811 Å), and is 8.4 Å thick, with its lowest 50% of atoms held. It has (111) terraces three atoms wide, between (100) steps. In rev-vdW-DF2's tests of this slab with Cl, CO and an adatom, a finer k-mesh than the energies' moved an energy of adsorption by up to 0.02 eV (1.3%), a wider cell (where the site was the same) by 0.006 eV (0.4%), and more held layers by 0.03 eV (1.7%), where the percentages are of those energies' mean size. The clean slab has no moment in rev-vdW-DF2, but r²SCAN+rVV10 has a magnetic state that is 2 meV an atom lower, which isn't used.", "method": "Plane-wave PAW DFT in our DFT code. rev-vdW-DF2 made the structures and vibrations, from starts that learned potentials proposed, and r²SCAN+rVV10, optB88-vdW and RPBE are single points on those structures. optB88-vdW is close kin to rev-vdW-DF2, so their agreement shows little. RPBE has no dispersion, so it binds large fragments too weakly, to the slab and to each other. A star marks what is adsorbed. Energies are electronic, with no zero-point energy unless they say so. PET-MAD ran with D3 dispersion. The slab is Rh120, with its lowest 60 atoms held, in a cell of 1.78 nm² by 27.5 Å, with a dipole correction. Its k-mesh is 2×2 shifted for structures and 2×2 shifted for energies, which are extrapolated from a Gaussian smearing of 0.2 eV. Each energy had a search for lower electronic states. rev-vdW-DF2's also tested for a magnet, and the other methods have spin only where it found one. In a bond or a structure the slab's atoms are marked (s) and the layer's (l), and z is from the slab's highest atom under the layer alone. Atoms count as bonded within 1.22 times the sum of their covalent radii plus 0.1 Å, and hollows of different stacking aren't told apart. Wavenumbers are with the slab held still, so by the reduced mass the stretch of a bond to one of its atoms is too low, by up to about half where that atom is much the lighter. The layer is held still too, so the stretch of a heavy atom's bond to one of its light atoms can be several times too low. The layer's copies are spectators, and whatever the equation names is added to them. Every structure has that same count, which stay whole on the slab but are arranged anew, and its energy is taken against the layer alone, as its own search arranged it, which needn't be the lowest way. What is added can squeeze the spectators into the rest of a small cell, which can cost more than on a wide face at this coverage. Only a metal atom that is added, bare or in a complex, may bond to spectators, and not if one of its ligands is their like. Any other bond to one counts as another species, and so as another step. Whether such a layer would form, or last at a process's temperature, isn't tested here.", "the_layer_alone_in_rev-vdW-DF2": {"copies_by_their_bonds": {"C to 1 Rh (×2); O to 1 Rh (×2)": 3}}, "known_errors": ["Against 9 binding energies of H, O and small molecules on Ru, Rh and Ir, derived from measurements, the mean absolute error was 0.33 eV (29% of the mean size) in rev-vdW-DF2, 0.49 (43%) in r²SCAN+rVV10, 0.33 (29%) in optB88-vdW and 0.29 (25%) in RPBE. In rev-vdW-DF2, all of them were too strong. RPBE's error is mostly that of NH₃ and two alkanes, which it binds too weakly or not at all. In rev-vdW-DF2, 7 differences between them of over 0.2 eV (0.61 on average) were 25% off, and 100% had the right sign. So rev-vdW-DF2 missed our pass mark (0.2 eV and 25%, with differences under 50% off and 85% right in sign). Trends between faces are barely tested. No measured case had a halogen, a precursor or a large ligand, or was on Mo or a compound.", "That check is of clean faces. Among spectators only two values were checked, water's binding among O on Ru and CO's barrier to burning among O on Rh (with 0.44 of a layer, against the measured 0.5), and the mean absolute error was 0.18 eV (20% of the mean size) in rev-vdW-DF2, 0.33 (37%) in r²SCAN+rVV10, 0.18 (21%) in optB88-vdW and 0.27 (30%) in RPBE. These are too few for a pass.", "A lower arrangement may exist. A fragment that is no step's reactant has seldom had such a start.", "Of 161 random states and tops on covered faces, a search twice as long from another seed found one lower by over 0.1 eV for 29 (18%), by 1.12 eV at most, and only a higher one for 25. It found one for 1 of the 2 that had none.", "In 14 random cases with no spin in the narrower cells, VASP's r²SCAN+rVV10 gave the saddles' heights over their two ends within 0.008 eV of this program's on average (1.0% of their mean size), and 0.04 eV at worst."], "search": "The learned potential PET-MAD relaxed 66 starts, and then 32 changes to the lowest. Some were set aside, as it bonded to a spectator (8 starts); a spectator broke up (2 starts). Another learned potential relaxed the lowest again. DFT relaxed 4 of the proposed structures.", "reaction": "H2O(g) → OH* + 0.5 H2(g)", "its_energy_eV": {"covered": {"rev-vdW-DF2": -0.6, "r²SCAN+rVV10": -0.7, "optB88-vdW": -0.65, "RPBE": -0.2, "range": "0.50 eV, 93% of their mean size (0.10 eV without RPBE)", "signs": "agree"}, "clean": {"rev-vdW-DF2": -0.58, "r²SCAN+rVV10": -0.7, "optB88-vdW": -0.62, "RPBE": -0.2}}, "rise_from_the_clean_face_eV": {"rev-vdW-DF2": -0.02, "r²SCAN+rVV10": 0.0, "optB88-vdW": -0.03, "RPBE": 0.0, "range": "0.03 eV, of values near zero (0.03 eV without RPBE)", "signs": "too near zero to tell"}, "in_rev-vdW-DF2": {"bonded": "O to 2 Rh", "bonded_on_the_clean_face": "O to 2 Rh", "bonds_to_the_slab_Å": {"O1–Rh(s)": [2.06, 2.06]}, "own_bonds_Å": {"O1–H2": 0.98}, "bader_charge_e": -0.4, "bader_charges_e": {"O1": -0.97, "H2": 0.57}, "work_function_eV": {"the_layer_alone": 5.8, "with_it": 5.77}, "wavenumbers_cm-1": "109 295 438 651 751 3576", "to_the_nearest_spectators_Å": ["H2–F(l) 2.15", "H2–F(l) 4.03", "O1–O(l) 4.38"], "structure_Å": "O1 0.00 0.00 1.48; H2 0.89 0.17 1.85; Rh(s) -0.52 1.28 -0.05; Rh(s) 0.01 -1.37 -0.05; F(l) 2.75 0.68 2.81; F(l) 3.90 -2.01 3.41; O(l) 0.33 -4.34 2.00"}, "notes": ["Some of the clean face's values are from a cell of another width."], "run_times": ["a search for a fragment's layers with the learned potential PET-MAD (218 atoms): 7,872 s on 16 vCPUs (AMD EPYC).", "anneals by molecular dynamics, and relaxations with a learned potential, and not DFT (162 atoms): 142 s on one shared H100.", "relaxations with a learned potential, and not DFT, 2 runs (162 to 164 atoms): 3 to 4 s each on one shared H100.", "rev-vdW-DF2 relaxation of a slab in our DFT code, 9 runs (162 to 164 atoms): 321 to 2,546 s each on 16 vCPUs (AMD EPYC, Intel Xeon).", "rev-vdW-DF2 single point on a slab in our DFT code, with a search for lower electronic states, 3 runs (162 to 164 atoms): 86 to 798 s each on 16 vCPUs (AMD EPYC).", "a search for a fragment's poses with the learned potential PET-MAD (122 atoms): 163 s on 16 vCPUs (AMD EPYC).", "a search for a fragment's poses among spectators with the learned potential PET-MAD (164 atoms): 2,148 s on 16 vCPUs (Intel Xeon).", "r²SCAN+rVV10 single point on a slab in our DFT code, with a search for lower electronic states, 2 runs (162 to 164 atoms): 401 to 538 s each on 16 vCPUs (AMD EPYC).", "optB88-vdW single point on a slab in our DFT code, with a search for lower electronic states, 2 runs (162 to 164 atoms): 149 to 151 s each on 16 vCPUs (AMD EPYC).", "RPBE single point on a slab in our DFT code, with a search for lower electronic states, 2 runs (162 to 164 atoms): 92 to 149 s each on 16 vCPUs (AMD EPYC, Intel Xeon).", "rev-vdW-DF2 force constants of an adsorbate by finite differences in our DFT code (164 atoms): 2,663 s on 16 vCPUs (Intel Xeon)."]}